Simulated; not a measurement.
{"formula": "BiGaTe", "space_group": "Cm", "property": "effective masses", "method": {"name": "r²SCAN+rVV10 without spin–orbit coupling or phonons, as the bare bands' conductivity masses, averaged over each edge's carriers at 300 K", "program": "The DFT code and BoltzTraP2 26.3.1", "known_error": "In our tests on two lead chalcogenides, of whose gaps spin–orbit coupling takes much, masses without it were about four times the measured ones or more."}, "notes": ["The layers lie in the ab plane.", "A carrier's mass is the harmonic mean over directions.", "The distance to the next band is the least at one k-point, among the states within 0.1 eV of the edge.", "Coordinates of k are in the reciprocal axes of the conventional cell.", "The remaining notes are on the crystal's structure and ground state.", "Without spin–orbit coupling, the gap in r²SCAN+rVV10 of a compound of Pb, Bi or Po can be far wider than the real one, as it is in PbTe and Bi₂Te₃.", "With spin–orbit coupling a gap in r²SCAN+rVV10 is usually too narrow, so it needn't be nearer the real one than the gap without."], "caution": "Some of these results are doubtful; see the notes after them.", "structure": {"cell": {"a": 12.845, "b": 4.24, "c": 7.485, "beta": 114.08}, "sites": [["Bi", "2a", 0, 0, 0], ["Bi", "2a", 0.3316, 0, 0.7766], ["Ga", "2a", 0.103, 0, 0.7369], ["Ga", "2a", 0.3358, 0, 0.4128], ["Te", "2a", 0.5561, 0, 0.489], ["Te", "2a", 0.7542, 0, 0.1849]], "relaxed_in": "r²SCAN+rVV10", "starting_structure": "a calculated one from the Alexandria database"}, "values": {"electron_mass_mₑ": 0.34, "electron_masses_by_direction_mₑ": {"at 10° from [101]": 0.23, "along b": 0.42, "at 21° from c": 0.49}, "electron_mass_within_layers_mₑ": 0.36, "electron_density_of_states_mass_mₑ": 0.99, "effective_density_of_conduction_states_at_300_K_per_cm3": 2.5e+19, "conduction_bottom_at": "near k = (0.89, 0.37, −0.44)", "distance_to_the_next_conduction_band_eV": 0.8, "hole_mass_mₑ": 0.31, "hole_masses_by_direction_mₑ": {"at 18° from [10−1]": 0.18, "along b": 0.42, "at 14° from [101]": 0.69}, "hole_mass_within_layers_mₑ": 0.32, "hole_density_of_states_mass_mₑ": 0.82, "effective_density_of_valence_states_at_300_K_per_cm3": 1.9e+19, "valence_top_at": "near k = (0, 0.18, 0)", "distance_to_the_next_valence_band_eV": 0.49}, "ground_state": {"method": "r²SCAN+rVV10", "program": "dft", "energy_above_hull_meV_per_atom": 85, "magnetic_order": "none"}, "notes_on_the_results": {"notes": ["Spin–orbit coupling, which is left out, takes much of HSE06's gap, so the real masses may be far from these, and even several times lighter.", "Spin–orbit coupling may invert these bands, which would make these masses false.", "The remaining notes are on the crystal's structure and ground state.", "Spin–orbit coupling takes the ground state's density of states at the Fermi level from 0.00 to 0.03 per eV per atom."]}, "run_times": {"this_property": ["r²SCAN+rVV10 single point with band energies, 2 runs (6 atoms, 120 k-points): 19 s (bands at 1 k-point) and 40 s (bands at 86 k-points) on 4 vCPUs (Intel Xeon).", "r²SCAN+rVV10 single point with band energies, 4 runs (6 atoms, 120 k-points): from 8 s (bands at 320 k-points) to 11 s (bands at 245 k-points) on 16 vCPUs (AMD EPYC), summing to 37 s.", "BoltzTraP2, band interpolation and Boltzmann transport (6 atoms, 3 bands, 577 irreducible k-points): 4 s on 4 vCPUs (Intel Xeon).", "Together these used 14 vCPU-minutes."]}}